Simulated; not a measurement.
{"material": "amorphous HfSiO₄", "defect": "Sr in place of Hf", "method": "These results are calculated by density functional theory, in the hybrid HSE06 unless a key names another functional. The film is modelled by 6 periodic cells, with no surface, which were chosen from 8 for a low energy, a wide gap and few dangling bonds. First the learned potential PET-MAD-S 1.6 quenched them from the melt at about 70 K/ps, with springs to keep hot anions from pairing. r²SCAN then aged each by keeping whichever of over 100 local disturbances lowered it, and r²SCAN+rVV10 relaxed it to zero stress. Plain r²SCAN then relaxed its atoms once more. Each site is a random Hf atom of a cell. The film only relaxes about the defect, and isn't melted or annealed with it, so an impurity that was there during growth may be bonded otherwise. Our plane-wave PAW DFT code relaxed each charge at fixed volume and spin, first in r²SCAN (500 eV) from distorted starts and from the neighbouring charges' structures, and then in HSE06 (450 eV) from the best of those, at Γ. Spin–orbit coupling and zero-point motion are left out. Charged cells have Kumagai and Oba's correction, and vertical levels that of Gake et al., both in our own code, with the film's dielectric constants from perturbation theory in r²SCAN, at Γ in one to three of its cells.", "known_error": "In our tests, mostly on vacancies, H and main-group guests in oxides and nitrides, a site's thermodynamic level in HSE06 moved by 0.05 eV in VASP at the same structures (root mean square), by 0.2 in a cell four times as large, and by 0.2 with 60% more starts, which moved a mean of six sites by 0.1. Most hardly moved, and a few by 1 eV or more. Those starts moved HSE06's vertical levels by 0.4 eV, and formation energies in both HSE06 and r²SCAN by 0.2, apart from two sites in Si₃N₄. Where we compared them, HSE06's gaps of such cells lay from about 1.5 eV under measured ones (SiO₂ and AlN) to about 1 over (Nb₂O₅), so whether a level near an edge is in a real film's gap isn't settled.", "check_against_measurements": "In HSE06, eleven vertical levels in amorphous oxides were 0.9 eV from measured absorption, photoemission and detrapping energies (root mean square), which misses our bar of 0.6, though an absorption also has the attraction that these leave out. The error in a change was 1.2 eV, against 2.1 for predicting none. HSE06's thermodynamic levels in two silicate glasses failed against redox potentials in melts: under 80% of pairs were in order, and changes were worse than predicting none. A melt compensates each charge and these cells don't, and the errors follow the defect's charge, by about 1 eV for each unit.", "definitions": "A level is the Fermi level at which two relaxed charges are equal in energy, whatever barrier lies between them. A vertical level keeps the atoms of its first charge, and has no attraction between electron and hole. Each method's edges are its own highest filled and lowest empty levels of the same cell with nothing added. They can be tail states, and they and the film's own traps can lie on the miscoordinated atoms that a fast quench leaves. U is the level at which a charge gains an electron less that at which it loses one. It is given only at sites where every carrier is on or beside the defect, and the spin on the Sr changes in both steps with no bond between anions made or broken, so its mean needn't be the difference of the mean levels. A carrier counts as spread if under about half of it lies in a sphere of 15 atoms' volume. So small a cell can't hold a shallow, hydrogen-like state. A state with no unpaired electron is spin-restricted. Each method has its own state of each charge, which is the lowest that it found, except that one with a spread carrier has to be 0.7 eV lower to count, and one with a carrier trapped elsewhere 0.5 eV. Charges that weren't tried can be lower, as the film itself can trap further carriers. A bond is any contact within 0.45 Å of the covalent radii's sum that no third atom bridges at over 80°. Formation energies have the Fermi level at the method's own valence edge, and exchange atoms with fcc Sr and hcp Hf. They leave out what the glass itself gained, where undoing the defect shows a gain. If the Sr held all the change, its formal valence would be the charge plus 4. An atom's spin or share is that in its Voronoi cell.", "charges_tried": ["0", "−1", "−2"], "site": "6 of 6", "place_angstrom": [3.76, 6.9, 3.51], "bonds_of_the_Hf_that_was_there_in_r2scan": "O at 1.99, O at 2.03, O at 2.05, O at 2.12, O at 2.17, O at 2.31 Å", "the_host_cells_atoms_by_number_of_bonds_in_r2scan": {"Hf": {"5": 3, "6": 12, "7": 3}, "O": {"2": 36, "3": 36}, "Si": {"4": 18}}, "structure_before_relaxing_made_from_the_r2scan_host": {"lattice_angstrom": [[11.503, -0.005, 0.246], [-0.005, 11.708, -0.087], [0.246, -0.087, 11.244]], "positions_angstrom": {"Hf1": [4.73, 9.12, 5.4], "Hf2": [11.22, 11.03, 1.56], "Hf3": [3.26, 10.63, 8.06], "Hf4": [6.1, 2.56, 10.02], "Hf5": [11.15, 4.14, 5.41], "Hf6": [0.31, 0.24, 9.45], "Hf7": [7.0, 9.18, 3.42], "Hf8": [7.96, 3.81, 1.02], "Hf9": [5.01, 0.48, 4.88], "Hf10": [8.44, 10.36, 5.98], "Hf11": [10.75, 2.57, 1.66], "Hf12": [0.2, 5.58, 2.58], "Hf13": [6.19, 4.19, 4.73], "Hf14": [1.15, 3.53, 7.86], "Hf15": [9.31, 4.44, 9.1], "Hf16": [8.78, 1.14, 3.91], "Hf17": [2.84, 3.65, 4.81], "O18": [5.08, 11.12, 8.54], "O19": [7.39, 2.62, 5.31], "O20": [8.07, 10.08, 10.47], "O21": [9.92, 3.2, 11.4], "O22": [4.56, 1.51, 2.3], "O23": [4.51, 2.45, 4.93], "O24": [8.38, 10.76, 4.04], "O25": [1.13, 10.72, 4.95], "O26": [1.14, 11.14, 7.56], "O27": [5.47, 7.88, 3.83], "O28": [8.85, 7.53, 6.06], "O29": [4.18, 7.17, 1.52], "O30": [2.45, 2.82, 10.64], "O31": [10.13, 10.99, 9.15], "O32": [10.37, 10.15, 6.42], "O33": [10.85, 6.95, 7.58], "O34": [1.98, 6.53, 2.33], "O35": [0.61, 4.25, 0.92], "O36": [5.68, 4.45, 6.58], "O37": [0.27, 2.0, 8.65], "O38": [9.81, 2.66, 5.28], "O39": [4.0, 8.75, 7.37], "O40": [4.64, 1.43, 10.72], "O41": [2.02, 6.72, 7.61], "O42": [6.63, 2.12, 0.71], "O43": [2.31, 2.56, 3.18], "O44": [0.53, 8.11, 9.31], "O45": [8.84, 2.58, 2.45], "O46": [6.76, 9.24, 5.72], "O47": [8.51, 5.93, 8.13], "O48": [2.34, 0.88, 1.07], "O49": [6.34, 3.58, 2.67], "O50": [1.36, 5.11, 4.4], "O51": [9.48, 10.23, 1.32], "O52": [10.56, 0.79, 2.93], "O53": [6.78, 1.02, 3.3], "O54": [6.97, 9.44, 1.51], "O55": [10.72, 6.71, 1.57], "O56": [3.85, 10.98, 6.02], "O57": [3.78, 7.14, 5.62], "O58": [7.65, 5.52, 4.67], "O59": [10.01, 5.72, 10.44], "O60": [7.64, 3.94, 10.27], "O61": [2.98, 5.41, 11.24], "O62": [4.44, 6.16, 8.07], "O63": [8.8, 0.68, 6.1], "O64": [1.87, 8.01, 0.22], "O65": [6.29, 0.24, 6.39], "O66": [1.07, 8.8, 6.71], "O67": [2.98, 0.01, 3.55], "O68": [2.47, 0.39, 9.62], "O69": [3.12, 4.03, 7.05], "O70": [11.27, 0.98, 0.4], "O71": [0.74, 10.19, 10.8], "O72": [3.01, 9.03, 3.99], "O73": [6.84, 1.36, 8.74], "O74": [4.89, 3.74, 9.03], "O75": [7.73, 10.74, 7.99], "O76": [4.26, 5.01, 4.05], "O77": [1.16, 2.95, 5.82], "O78": [8.34, 5.67, 1.42], "O79": [8.46, 7.83, 3.58], "O80": [10.28, 5.95, 4.47], "O81": [1.17, 4.69, 9.47], "O82": [10.96, 4.36, 7.49], "O83": [5.42, 10.47, 3.91], "O84": [8.8, 7.98, 0.19], "O85": [8.98, 8.61, 8.41], "O86": [11.08, 3.72, 3.33], "O87": [8.7, 2.96, 7.78], "O88": [1.09, 10.15, 2.43], "O89": [2.82, 9.36, 9.46], "Si90": [2.98, 1.28, 2.51], "Si91": [8.6, 2.3, 6.36], "Si92": [3.53, 7.18, 7.22], "Si93": [1.56, 8.88, 10.3], "Si94": [0.46, 10.25, 6.33], "Si95": [6.07, 2.03, 2.23], "Si96": [6.41, 0.03, 7.99], "Si97": [2.75, 6.85, 0.89], "Si98": [9.26, 7.24, 7.6], "Si99": [3.07, 1.34, 10.81], "Si100": [0.71, 7.64, 7.78], "Si101": [1.84, 4.31, 10.87], "Si102": [9.43, 6.55, 0.59], "Si103": [4.55, 4.57, 7.71], "Si104": [8.79, 6.67, 4.64], "Si105": [8.82, 10.08, 9.07], "Si106": [8.27, 9.43, 0.6], "Si107": [2.06, 10.32, 3.7], "Sr108": [3.76, 6.9, 3.51]}}, "gap_in_hse06_ev": 5.85, "gap_in_r2scan_ev": 4.68, "levels": [{"charges": "0/−1", "above_valence_edge_in_hse06_ev": 1.78, "below_conduction_edge_in_hse06_ev": 4.07, "above_valence_edge_in_r2scan_ev": 0.86, "notes_on_hse06": ["Here the spin changes on the atoms beside the Sr, and hardly on the Sr itself."]}, {"charges": "−1/−2", "above_valence_edge_in_hse06_ev": 1.46, "below_conduction_edge_in_hse06_ev": 4.39, "above_valence_edge_in_r2scan_ev": 0.67, "notes_on_hse06": ["Here the spin changes on the atoms beside the Sr, and hardly on the Sr itself."]}, {"charges": "0/−2", "above_valence_edge_in_hse06_ev": 1.62, "below_conduction_edge_in_hse06_ev": 4.23, "above_valence_edge_in_r2scan_ev": 0.76}], "vertical_levels": [{"from_charge": "−1", "to_charge": "−2", "above_valence_edge_in_hse06_ev": 3.19, "below_conduction_edge_in_hse06_ev": 2.67}], "states_in_hse06": [{"charge": "0", "unpaired_electrons": 0, "carriers": "on or beside the defect", "lowest_of_the_charges_tried_at_fermi_levels": "below 1.62 eV", "formation_energy_in_r2scan_ev": 5.78, "bonds_of_the_added_Sr": "O at 2.34, O at 2.60, O at 2.61, O at 2.62, O at 2.79, O at 2.91, O at 2.94 Å", "new_bonds_between_anions": ["O27–O57 at 1.47 Å"], "other_minima": [{"uncorrected_energy_over_this_in_hse06_ev": -0.46, "unpaired_electrons": 0, "carriers": "some trapped elsewhere in the film"}, {"uncorrected_energy_over_this_in_hse06_ev": -0.33, "unpaired_electrons": 0, "carriers": "some trapped elsewhere in the film"}, {"uncorrected_energy_over_this_in_hse06_ev": -0.17, "unpaired_electrons": 0, "carriers": "some trapped elsewhere in the film"}], "unpaired_electrons_tried_in_either_method": [0, 2], "starts": {"HSE06": 5, "r²SCAN": 31}, "largest_force_ev_per_angstrom": 0.013, "relaxed_positions_of_atoms_that_moved_over_0.15_angstrom": {"Hf1": [4.22, 9.53, 5.02], "Hf2": [10.82, 10.82, 1.42], "Hf4": [6.1, 2.92, 9.97], "Hf6": [0.23, 0.09, 9.43], "Hf7": [7.62, 9.49, 3.83], "Hf8": [8.15, 3.97, 0.83], "Hf9": [5.63, 0.64, 5.12], "Hf10": [8.55, 10.65, 6.53], "Hf11": [10.77, 2.43, 1.49], "Hf12": [0.8, 5.15, 2.51], "Hf13": [6.07, 4.03, 5.03], "Hf14": [1.15, 3.23, 7.81], "Hf15": [9.75, 4.22, 9.27], "Hf16": [8.77, 1.44, 3.8], "O18": [5.04, 11.19, 8.8], "O19": [7.32, 2.18, 5.5], "O20": [7.92, 9.48, 10.84], "O21": [9.91, 2.83, 11.13], "O22": [4.5, 1.54, 2.13], "O23": [4.53, 2.27, 4.99], "O24": [8.53, 11.25, 4.5], "O25": [0.95, 11.12, 4.95], "O27": [5.09, 7.67, 4.73], "O28": [8.5, 6.97, 6.53], "O29": [4.45, 6.87, 0.55], "O30": [2.25, 2.98, 9.86], "O31": [9.97, 10.8, 9.73], "O32": [10.45, 10.15, 6.6], "O33": [10.97, 7.15, 7.27], "O34": [2.4, 6.09, 1.93], "O35": [0.67, 3.99, 0.72], "O36": [5.76, 3.91, 6.99], "O37": [0.02, 1.81, 8.58], "O38": [9.69, 2.48, 5.34], "O39": [3.97, 8.86, 7.08], "O40": [4.55, 1.78, 10.51], "O41": [2.17, 6.77, 7.21], "O42": [6.5, 2.57, 0.73], "O43": [2.59, 3.15, 2.98], "O44": [0.77, 8.07, 9.04], "O45": [8.88, 2.8, 2.33], "O46": [7.38, 9.3, 5.74], "O47": [9.25, 6.03, 8.89], "O48": [2.21, 1.65, 0.81], "O49": [6.07, 3.69, 2.92], "O51": [8.94, 10.11, 1.9], "O52": [10.31, 0.74, 2.69], "O53": [6.78, 1.19, 3.18], "O54": [6.88, 8.65, 2.04], "O55": [10.79, 6.29, 2.2], "O56": [4.02, 11.29, 6.04], "O57": [3.7, 7.38, 5.13], "O58": [7.3, 5.52, 4.73], "O59": [9.89, 5.22, 11.31], "O60": [7.76, 4.05, 10.18], "O61": [2.6, 5.5, 10.63], "O62": [4.64, 6.22, 7.51], "O63": [9.01, 0.81, 7.13], "O65": [6.54, 0.01, 6.77], "O66": [1.25, 8.92, 6.41], "O67": [2.29, 0.54, 3.14], "O69": [3.11, 4.0, 7.21], "O70": [11.27, 0.77, 0.37], "O71": [0.64, 9.96, 10.8], "O72": [2.83, 9.75, 3.71], "O73": [6.84, 1.46, 8.94], "O74": [4.83, 4.26, 9.32], "O75": [7.64, 10.63, 8.55], "O76": [4.37, 4.92, 4.72], "O77": [1.25, 2.76, 5.85], "O78": [8.07, 5.73, 1.86], "O79": [8.61, 7.74, 4.0], "O80": [9.93, 5.5, 4.89], "O81": [0.43, 4.54, 9.37], "O82": [11.05, 4.19, 7.4], "O83": [5.7, 10.52, 4.07], "O84": [9.2, 7.86, 0.74], "O86": [11.26, 3.41, 3.28], "O87": [8.65, 3.38, 7.73], "O88": [0.59, 10.27, 2.47], "Si90": [2.9, 1.74, 2.28], "Si91": [8.61, 2.26, 6.63], "Si92": [3.66, 7.27, 6.84], "Si95": [5.93, 2.25, 2.23], "Si96": [6.45, 0.03, 8.39], "Si97": [2.9, 6.68, 0.5], "Si98": [9.43, 7.17, 7.81], "Si99": [2.99, 1.64, 10.51], "Si100": [0.88, 7.71, 7.47], "Si101": [1.53, 4.33, 10.52], "Si102": [9.47, 6.36, 1.28], "Si104": [8.61, 6.45, 4.99], "Si105": [8.72, 9.83, 9.5], "Si106": [8.09, 8.98, 1.04], "Si107": [1.67, 10.83, 3.52], "Sr108": [5.62, 6.41, 2.52]}}, {"charge": "−1", "unpaired_electrons": 1, "carriers": "on or beside the defect", "formation_energy_in_r2scan_ev": 6.64, "correction_included_in_hse06_ev": 0.18, "bonds_of_the_added_Sr": "O at 2.30, O at 2.57, O at 2.65, O at 2.66, O at 2.69, O at 2.70, O at 2.92 Å", "atoms_with_most_spin": [{"atom": "O29", "spin": 0.85, "from_the_added_atom_angstrom": 2.7, "bonds": "Si at 1.65, Sr at 2.70 Å"}, {"atom": "O34", "spin": 0.13, "from_the_added_atom_angstrom": 3.4, "bonds": "Si at 1.59, Hf at 2.04 Å"}], "other_minima": [{"uncorrected_energy_over_this_in_hse06_ev": -0.23, "unpaired_electrons": 1, "carriers": "some trapped elsewhere in the film"}, {"uncorrected_energy_over_this_in_hse06_ev": 3.37, "unpaired_electrons": 1, "carriers": "some trapped elsewhere in the film"}], "unpaired_electrons_tried_in_either_method": [1], "starts": {"HSE06": 5, "r²SCAN": 17}, "largest_force_ev_per_angstrom": 0.038, "relaxed_positions_of_atoms_that_moved_over_0.15_angstrom": {"Hf1": [4.27, 9.25, 5.01], "Hf2": [10.93, 10.92, 1.48], "Hf4": [6.11, 2.96, 9.95], "Hf5": [11.08, 3.99, 5.33], "Hf6": [0.27, 0.08, 9.43], "Hf7": [7.31, 9.3, 3.96], "Hf8": [8.17, 4.02, 0.82], "Hf9": [5.46, 0.57, 5.28], "Hf10": [8.6, 10.72, 6.45], "Hf11": [10.73, 2.46, 1.47], "Hf12": [0.96, 5.02, 2.53], "Hf13": [6.04, 3.97, 5.07], "Hf14": [1.13, 3.2, 7.77], "Hf15": [9.73, 4.19, 9.25], "Hf16": [8.7, 1.38, 3.78], "Hf17": [2.91, 3.67, 4.97], "O18": [5.1, 11.14, 8.86], "O19": [7.29, 2.19, 5.48], "O20": [8.07, 9.31, 10.76], "O21": [9.86, 2.84, 11.08], "O22": [4.48, 1.65, 2.1], "O23": [4.46, 2.3, 4.97], "O24": [8.46, 11.23, 4.47], "O25": [1.11, 11.09, 5.0], "O26": [1.24, 11.04, 7.63], "O27": [5.69, 8.18, 4.17], "O28": [8.45, 6.85, 6.59], "O29": [4.33, 6.93, 0.51], "O30": [2.26, 2.96, 9.83], "O31": [10.05, 10.78, 9.63], "O32": [10.5, 10.23, 6.55], "O33": [10.96, 7.06, 7.26], "O34": [2.59, 6.06, 1.89], "O35": [0.71, 3.95, 0.69], "O36": [5.72, 3.85, 7.04], "O37": [0.04, 1.78, 8.54], "O38": [9.65, 2.49, 5.29], "O39": [4.0, 8.82, 7.17], "O40": [4.56, 1.83, 10.49], "O42": [6.47, 2.71, 0.7], "O43": [2.55, 3.24, 2.94], "O44": [0.59, 8.16, 9.09], "O45": [8.88, 2.83, 2.3], "O46": [7.39, 9.32, 5.93], "O47": [9.27, 6.04, 8.95], "O48": [2.23, 1.65, 0.81], "O49": [6.06, 3.75, 2.94], "O51": [9.1, 10.25, 1.66], "O52": [10.36, 0.82, 2.71], "O53": [6.8, 1.24, 3.05], "O54": [7.07, 8.63, 1.93], "O55": [10.97, 6.18, 2.23], "O56": [3.99, 11.21, 6.13], "O57": [3.42, 7.42, 5.27], "O58": [7.25, 5.48, 4.75], "O59": [9.97, 5.21, 11.35], "O60": [7.76, 4.13, 10.16], "O61": [2.51, 5.51, 10.56], "O62": [4.58, 6.21, 7.49], "O63": [9.01, 0.87, 7.14], "O65": [6.55, 0.06, 6.84], "O66": [1.21, 8.86, 6.48], "O67": [2.33, 0.61, 3.19], "O69": [3.08, 3.98, 7.21], "O72": [2.98, 9.79, 3.66], "O73": [6.88, 1.42, 9.05], "O74": [4.8, 4.31, 9.35], "O75": [7.71, 10.63, 8.56], "O76": [4.37, 4.94, 4.76], "O77": [1.24, 2.75, 5.82], "O78": [8.18, 5.75, 1.9], "O79": [8.57, 7.69, 4.06], "O80": [9.88, 5.46, 4.91], "O81": [0.4, 4.5, 9.34], "O82": [11.01, 4.14, 7.37], "O83": [5.66, 10.69, 4.11], "O84": [9.46, 7.87, 0.86], "O85": [9.15, 8.6, 8.41], "O86": [11.29, 3.43, 3.26], "O87": [8.59, 3.42, 7.69], "O88": [0.69, 10.31, 2.53], "Si90": [2.9, 1.8, 2.28], "Si91": [8.59, 2.29, 6.59], "Si92": [3.53, 7.25, 6.85], "Si95": [5.93, 2.32, 2.21], "Si96": [6.5, 0.0, 8.46], "Si97": [2.7, 6.69, 0.42], "Si98": [9.43, 7.12, 7.81], "Si99": [3.01, 1.63, 10.51], "Si100": [0.82, 7.69, 7.54], "Si101": [1.5, 4.28, 10.48], "Si102": [9.62, 6.34, 1.34], "Si104": [8.57, 6.41, 5.03], "Si105": [8.81, 9.79, 9.43], "Si106": [8.3, 8.99, 1.01], "Si107": [1.8, 10.85, 3.56], "Sr108": [5.84, 6.42, 2.7]}}, {"charge": "−2", "unpaired_electrons": 0, "lowest_of_the_charges_tried_at_fermi_levels": "above 1.62 eV", "formation_energy_in_r2scan_ev": 7.31, "correction_included_in_hse06_ev": 0.74, "bonds_of_the_added_Sr": "O at 2.36, O at 2.37, O at 2.63, O at 2.71, O at 2.81, O at 2.98, O at 3.02 Å", "other_minima": [{"uncorrected_energy_over_this_in_hse06_ev": 0.19, "unpaired_electrons": 0}], "unpaired_electrons_tried_in_either_method": [0], "starts": {"HSE06": 3, "r²SCAN": 11}, "largest_force_ev_per_angstrom": 0.022, "relaxed_positions_of_atoms_that_moved_over_0.15_angstrom": {"Hf1": [4.28, 9.21, 5.02], "Hf2": [10.95, 10.91, 1.48], "Hf4": [6.11, 2.91, 9.95], "Hf5": [11.1, 3.96, 5.34], "Hf6": [0.29, 0.07, 9.44], "Hf7": [7.28, 9.23, 3.95], "Hf8": [8.13, 3.99, 0.83], "Hf9": [5.45, 0.55, 5.22], "Hf10": [8.59, 10.69, 6.41], "Hf11": [10.73, 2.46, 1.49], "Hf12": [0.84, 5.12, 2.52], "Hf13": [6.04, 3.98, 5.0], "Hf14": [1.14, 3.21, 7.79], "Hf15": [9.73, 4.17, 9.27], "Hf16": [8.7, 1.37, 3.78], "O18": [5.09, 11.12, 8.82], "O19": [7.3, 2.19, 5.46], "O20": [8.02, 9.42, 10.74], "O21": [9.85, 2.82, 11.09], "O22": [4.48, 1.58, 2.1], "O23": [4.46, 2.28, 4.95], "O24": [8.45, 11.2, 4.43], "O25": [1.1, 11.03, 5.01], "O27": [5.67, 8.11, 4.15], "O28": [8.48, 6.85, 6.57], "O29": [4.42, 6.92, 0.48], "O30": [2.25, 2.96, 9.86], "O31": [10.06, 10.77, 9.6], "O32": [10.49, 10.18, 6.55], "O33": [10.97, 7.04, 7.32], "O34": [2.45, 6.04, 1.91], "O35": [0.67, 3.98, 0.71], "O36": [5.73, 3.86, 6.97], "O37": [0.04, 1.78, 8.56], "O38": [9.66, 2.47, 5.29], "O39": [4.02, 8.8, 7.17], "O40": [4.55, 1.79, 10.51], "O42": [6.49, 2.6, 0.69], "O43": [2.54, 3.15, 2.97], "O44": [0.59, 8.11, 9.16], "O45": [8.86, 2.81, 2.31], "O46": [7.36, 9.3, 5.93], "O47": [9.24, 5.99, 8.94], "O48": [2.22, 1.62, 0.82], "O49": [6.06, 3.72, 2.88], "O50": [1.29, 5.0, 4.49], "O51": [9.13, 10.24, 1.62], "O52": [10.37, 0.81, 2.73], "O53": [6.78, 1.21, 3.09], "O54": [7.05, 8.7, 1.92], "O55": [10.83, 6.26, 2.23], "O56": [3.98, 11.19, 6.1], "O57": [3.39, 7.39, 5.3], "O58": [7.31, 5.44, 4.74], "O59": [9.92, 5.19, 11.34], "O60": [7.74, 4.08, 10.17], "O61": [2.57, 5.49, 10.61], "O62": [4.59, 6.18, 7.49], "O63": [9.0, 0.85, 7.11], "O65": [6.54, 0.05, 6.79], "O66": [1.22, 8.85, 6.55], "O67": [2.34, 0.52, 3.17], "O69": [3.09, 3.97, 7.2], "O71": [0.71, 10.04, 10.86], "O72": [2.96, 9.71, 3.67], "O73": [6.87, 1.4, 9.0], "O74": [4.81, 4.23, 9.3], "O75": [7.72, 10.62, 8.5], "O76": [4.36, 4.93, 4.7], "O77": [1.24, 2.74, 5.84], "O78": [8.08, 5.75, 1.85], "O79": [8.59, 7.68, 4.06], "O80": [9.93, 5.46, 4.91], "O81": [0.42, 4.51, 9.36], "O82": [11.02, 4.13, 7.39], "O83": [5.64, 10.64, 4.09], "O84": [9.34, 7.85, 0.74], "O85": [9.14, 8.57, 8.46], "O86": [11.26, 3.43, 3.26], "O87": [8.61, 3.38, 7.71], "O88": [0.66, 10.24, 2.55], "Si90": [2.9, 1.74, 2.29], "Si91": [8.58, 2.27, 6.58], "Si92": [3.53, 7.23, 6.87], "Si95": [5.93, 2.27, 2.2], "Si96": [6.49, -0.02, 8.41], "Si97": [2.89, 6.68, 0.48], "Si98": [9.43, 7.1, 7.82], "Si99": [3.0, 1.62, 10.52], "Si100": [0.83, 7.67, 7.62], "Si101": [1.53, 4.31, 10.51], "Si102": [9.51, 6.35, 1.29], "Si104": [8.6, 6.39, 5.01], "Si105": [8.8, 9.8, 9.41], "Si106": [8.26, 9.04, 0.97], "Si107": [1.79, 10.77, 3.56], "Sr108": [5.62, 6.46, 2.47]}}]}